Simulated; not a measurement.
{"formula": "Fe2(TeO3)Cl2", "space_group": "P2_1/m", "property": "electric field gradients and quadrupole couplings", "method": {"name": "r²SCAN+U+rVV10 (U = 2.5 eV on Fe)", "program": "dft", "known_error": "In our tests on 74 crystals, none a known magnet or with a U, 83 quadrupole couplings lay typically 10% from the measured ones, but small ones can be far off, and in four salts with nearly degenerate d orbitals Fe's Mössbauer splittings were mostly 1.6 to 3 times too large."}, "notes": ["The gradients are for atoms at rest. Vzz is the tensor's principal value of largest size. A coupling is the size of eQVzz/h, for the isotope's tabulated quadrupole moment Q (Stone, IAEA, INDC(NDS)-0833, 2021). A site's number counts its element's sites in the structure's order.", "Spin–orbit coupling is left out, which can move the gradients at and beside Te. In our tests it moved some heavy elements' by next to nothing, and Bi's in Bi₂Se₃ by over half.", "The gradients are those of the magnetic state, whose order, uneven filling of the orbitals or slight distortion can give a site a gradient or an asymmetry that the structure's symmetry forbids. Where it makes a site's atoms differ, the largest is given. An NQR line leaves out the hyperfine field of that order, which would split it.", "The remaining notes are on the crystal's structure and ground state.", "In our tests on oxides, the gap in r²SCAN with a U missed measured ones by 0.5 eV on average, and was about as often too wide as too narrow.", "r²SCAN+U+rVV10 can choose the wrong magnetic order, or give one to a crystal that really has none."], "caution": "The crystal's structure or ground state is in some doubt; see the notes after the results.", "structure": {"cell": {"a": 5.141, "b": 6.732, "c": 8.122, "beta": 105.84}, "sites": [["Fe", "2a", 0, 0, 0], ["Fe", "2e", 0.2677, 0.25, 0.7886], ["O", "2e", 0.2695, 0.25, 0.0784], ["O", "4f", 0.2447, 0.5406, 0.8417], ["Te", "2e", 0.6047, 0.25, 0.2567], ["Cl", "2e", 0.1644, 0.25, 0.4853], ["Cl", "2e", 0.7492, 0.25, 0.7822]], "relaxed_in": "r²SCAN+U+rVV10 (U = 2.5 eV on Fe)", "starting_structure": "a guess, made by putting other elements into another crystal's structure, and relaxing or resizing it with learned potentials"}, "values": {"sites": {"Fe1": {"Vzz_1e21_V_per_m2": 16.0, "asymmetry": 0.37}, "Fe2": {"Vzz_1e21_V_per_m2": 12.7, "asymmetry": 0.56}, "O1": {"Vzz_1e21_V_per_m2": 9.45, "asymmetry": 0.31, "isotope": "17O", "quadrupole_coupling_size_MHz": 5.85, "highest_NQR_line_MHz": 1.72}, "O2": {"Vzz_1e21_V_per_m2": 11.2, "asymmetry": 0.67, "isotope": "17O", "quadrupole_coupling_size_MHz": 6.96, "highest_NQR_line_MHz": 1.94}, "Te": {"Vzz_1e21_V_per_m2": -44.1, "asymmetry": 0.11}, "Cl1": {"Vzz_1e21_V_per_m2": 6.46, "asymmetry": 0.37, "Vzz_axis": "towards a neighbouring Fe", "isotope": "35Cl", "quadrupole_coupling_size_MHz": 12.8, "highest_NQR_line_MHz": 6.52}, "Cl2": {"Vzz_1e21_V_per_m2": 5.24, "asymmetry": 0.7, "Vzz_axis": "towards a neighbouring Fe", "isotope": "35Cl", "quadrupole_coupling_size_MHz": 10.3, "highest_NQR_line_MHz": 5.58}}}, "ground_state": {"method": "r²SCAN+U+rVV10", "program": "dft", "energy_above_hull_meV_per_atom": 5, "magnetic_order": "antiferromagnetic"}, "notes_on_the_results": {"notes": ["By Löwdin's projections, Cl1's p orbital along the axis of Vzz holds 1.81 electrons, and the two across it 1.92 each on average; Cl2's p orbital along the axis of Vzz holds 1.83 electrons, and the two across it 1.90 each on average. These counts move charge from anions to cations, so they compare only between sites with like neighbours, and to about 0.03 electron. In our tests an imbalance of under 0.2 electron followed the gradient poorly.", "The remaining notes are on the crystal's structure and ground state.", "The electrons with a U may settle in several states, and this is the lowest that a search found in this cell."]}, "run_times": {"this_property": ["r²SCAN+U+rVV10 single point with electric field gradients (32 atoms, 72 k-points, spin-polarised): 1.8 min on 16 vCPUs (Intel Xeon).", "r²SCAN+U+rVV10 single point (32 atoms, 72 k-points, spin-polarised): 2.7 min on 16 vCPUs (Intel Xeon).", "Together these used 73 vCPU-minutes."]}}